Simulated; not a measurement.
{"material": "amorphous SiO₂/largely crystalline HfO₂ with an oxide layer of 50% Li and 50% Mg", "family": "dipole layers between amorphous silica and largely crystalline hafnia", "design": {"dopant": "Li", "codopant": "Mg", "share": 50}, "added_cations_1e14_per_cm2": {"Li": 3.63, "Mg": 3.63}, "method": "Learned potentials made this structure. NEP89 quenched the two films, and PET-MAD relaxed them, and then, with every mass set to 25 u, melted the middle of the stack at 5000 K, held it at 3200 K for 4.5 ps, cooled it to 1400 K in 9 ps and then to 100 K, and relaxed it. r²SCAN at 500 eV (PAW, Γ point, dipole correction) then relaxed it for up to 12 steps, towards 0.12 eV/Å. Atoms tagged 0 stayed where the potentials put them, and those tagged 2 moved as one body. The undoped stacks' and crystalline oxides' values were calculated beforehand in the DFT code, with the same PAW files. A threshold shift is the vacuum step of a blank, which is the same stack with a layer of HfO₂, less this stack's.", "check_against_measurements": "This method missed its check: for six elements, differences between mean shifts were 0.32 V off, where 0.25 was allowed and predicting no change gives 0.44. That supports a large change's direction, and not its size. The other quantities are unchecked. No measured shift was compared for Li.", "limits": "There is no silicon channel, gate metal or fixed charge, and the layer was put at the interface by hand. The potentials have no explicit long-range electrostatics. PET-MAD's energies favour large dipoles more than r²SCAN's do, so it probably exaggerates differences between layers. The slab's free faces can set its gap. The melt's height is fixed by an assumed volume for each oxide, which the added thickness mostly repeats.", "note": "This is one small glass. Its step scatters from glass to glass by 0.6 to 1.2 V, depending on the layer, so only the mean of many is a prediction. A state's shares are as the DFT code divides it among the atoms, and another division would give other shares.", "zero_of_the_shifts": "The blank only adds HfO₂ to HfO₂, which should shift nothing, yet its vacuum step lies 0.26 ± 0.05 V from that of the stack with no layer, for an unknown cause. So the zero of these shifts is unsure by about that much, and those from the blank were mostly more negative than the measured ones.", "threshold_shift_of_all_cells_V": {"mean": -0.678, "standard_error": 0.085, "cells": 128, "mean_from_the_stack_with_no_layer": -0.414}, "r2SCAN": {"vacuum_step_hafnia_less_silica_eV": -1.668, "slab_gap_eV": 4.08, "highest_filled_state_shares": {"O": 0.94, "Si": 0.05, "Hf": 0.0, "Li": 0.0, "Mg": 0.01}, "lowest_empty_state_shares": {"O": 0.39, "Si": 0.0, "Hf": 0.61, "Li": 0.0, "Mg": 0.0}, "threshold_shift_V": 0.577, "largest_force_left_eV_per_angstrom": 0.08, "dopants": {"Li": {"effective_coordination_number": 2.97, "oxygen_bond_angstrom": 1.895, "share_of_its_oxygens_on_Si": 0.38, "share_of_its_oxygens_on_Hf": 0.69}, "Mg": {"effective_coordination_number": 3.8, "oxygen_bond_angstrom": 1.975, "share_of_its_oxygens_on_Si": 0.5, "share_of_its_oxygens_on_Hf": 0.5}}, "Si_O_Si_bridges": 45, "oxygens_on_one_Si": 6, "O_O_bonds": 0}, "structure_from_the_learned_potentials": {"cell_angstrom": [10.5, 10.5, 28.0], "elements": "O O O Si O O Si Si O O O O O O Si O O Si Si O O O Si O O Si Si Si Si O O O Si Si O O O O O O O O O Si O Si O O O O O O Si Si Si O Si O Si O Si O O Si O Si Si O O O O O O O Hf Hf O O O Hf O O O Hf O Hf Hf O O O O Hf O Hf O O Hf O Hf O Hf O O Hf O Hf O O O O O O Hf O O O O Hf Hf Hf O O O O O Hf O Hf O O O Hf Hf Hf O O Hf O Hf O O O O O Li O O Mg Mg O O Li Mg O Li Li Mg O", "tags": "01010100010011000111100111110000001010000111001100110011100000001111001121211112211112222111111121111222212212222111221122211112121121122122112111111111111111", "positions_angstrom": [[1.491, 1.993, 9.025], [2.573, 3.791, 10.895], [9.067, 2.102, 5.519], [4.779, 9.024, 11.882], [9.126, 8.83, 7.676], [1.874, 6.121, 12.292], [10.117, 4.784, 8.4], [3.852, 3.66, 6.688], [1.049, 8.034, 7.743], [4.309, 0.037, 12.097], [8.272, 7.332, 5.676], [5.706, 0.946, 8.246], [7.449, 2.211, 9.84], [0.366, 10.128, 9.238], [5.2, 6.271, 7.302], [8.322, 10.027, 5.481], [3.523, 3.583, 8.248], [0.708, 0.975, 10.039], [3.198, 3.885, 12.456], [2.209, 4.187, 13.751], [8.945, 9.452, 11.979], [2.605, 4.09, 5.775], [10.39, 8.672, 8.679], [1.772, 0.646, 11.272], [8.946, 6.989, 12.288], [8.439, 2.254, 11.124], [7.524, 10.114, 11.634], [1.368, 5.613, 13.794], [1.323, 4.971, 6.15], [8.034, 4.657, 5.872], [4.728, 7.453, 6.296], [4.507, 6.543, 8.75], [7.152, 0.854, 8.997], [3.943, 8.838, 6.592], [2.512, 7.623, 10.24], [4.949, 4.838, 6.598], [10.075, 4.774, 9.98], [9.481, 3.463, 7.696], [6.614, 1.457, 5.8], [8.233, 0.871, 7.778], [0.058, 4.29, 5.41], [7.243, 10.111, 10.038], [4.545, 4.675, 12.635], [3.841, 7.86, 9.358], [1.112, 4.947, 7.778], [1.286, 8.006, 6.131], [9.872, 1.599, 10.706], [3.847, 1.768, 10.165], [4.82, 10.1, 6.166], [6.773, 6.34, 7.563], [8.445, 3.523, 12.05], [9.951, 7.852, 9.994], [9.26, 3.594, 6.079], [5.319, 1.043, 6.655], [2.816, 2.89, 9.519], [3.572, 8.168, 12.618], [3.289, 1.149, 11.542], [9.29, 6.03, 7.761], [9.034, 8.709, 6.052], [0.013, 8.662, 5.402], [8.076, 6.075, 6.68], [2.578, 8.879, 5.742], [1.52, 6.485, 5.653], [8.101, 0.973, 6.155], [6.373, 9.107, 12.359], [2.198, 7.602, 11.818], [9.819, 8.125, 11.579], [0.839, 8.442, 12.138], [3.565, 8.89, 8.171], [4.25, 2.17, 6.259], [3.387, 2.207, 12.802], [7.628, 1.138, 12.153], [6.905, 5.159, 21.891], [5.337, 5.108, 16.409], [4.193, 5.396, 21.991], [4.537, 8.73, 18.309], [2.764, 0.453, 18.348], [10.029, 3.309, 17.978], [0.33, 1.68, 19.892], [4.31, 1.494, 22.03], [8.217, 0.045, 22.033], [3.3, 9.111, 19.917], [7.497, 3.965, 18.798], [9.554, 8.552, 18.356], [7.831, 1.777, 16.824], [6.975, 7.087, 21.205], [1.411, 3.352, 20.422], [5.272, 7.109, 22.424], [10.491, 3.277, 22.01], [6.611, 6.681, 14.533], [2.926, 8.434, 17.101], [1.363, 3.467, 16.914], [5.82, 8.692, 16.582], [1.639, 10.169, 16.787], [8.283, 1.1, 19.677], [5.214, 6.846, 18.182], [9.568, 8.867, 21.826], [8.005, 5.005, 16.493], [4.055, 5.125, 18.141], [8.243, 7.185, 17.593], [9.516, 1.344, 18.029], [8.034, 7.845, 22.598], [8.32, 5.969, 20.06], [9.183, 4.896, 21.585], [5.7, 1.743, 20.598], [4.234, 1.592, 17.674], [2.724, 1.903, 20.949], [4.903, 5.184, 20.176], [5.617, 0.046, 18.421], [2.339, 4.809, 21.428], [2.988, 10.286, 22.19], [8.492, 8.8, 20.116], [6.395, 3.665, 20.443], [2.998, 2.386, 16.262], [2.577, 6.35, 18.924], [1.784, 6.776, 14.847], [10.266, 6.556, 22.071], [4.183, 8.723, 21.66], [6.571, 6.757, 16.532], [6.873, 10.397, 16.285], [4.64, 3.444, 22.505], [5.501, 10.304, 22.151], [8.028, 3.084, 21.489], [10.336, 5.19, 13.698], [0.166, 6.923, 18.673], [9.163, 5.233, 18.253], [5.216, 1.108, 15.958], [9.394, 1.588, 21.368], [0.325, 10.123, 18.676], [0.215, 0.139, 21.978], [5.137, 3.264, 18.25], [6.743, 3.478, 16.676], [6.837, 10.404, 20.525], [1.551, 6.791, 17.03], [0.179, 5.261, 16.664], [2.886, 7.137, 21.886], [1.697, 0.007, 20.457], [8.607, 9.999, 17.3], [1.303, 6.614, 20.679], [5.808, 8.558, 20.257], [0.326, 8.569, 16.533], [0.043, 4.865, 20.021], [0.845, 8.583, 20.794], [7.773, 9.57, 14.753], [9.438, 9.441, 15.537], [0.517, 1.409, 16.591], [2.685, 5.101, 16.667], [5.601, 5.0, 14.194], [3.601, 1.383, 14.7], [4.91, 8.516, 10.381], [6.529, 3.391, 14.743], [7.466, 2.68, 13.43], [7.632, 7.974, 13.56], [2.39, 3.481, 18.634], [9.387, 5.19, 15.232], [2.806, 8.454, 14.647], [9.564, 5.086, 11.826], [2.541, 10.291, 15.059]]}, "structure_after_r2SCAN": {"cell_angstrom": [10.5, 10.5, 28.0], "elements": "O O O Si O O Si Si O O O O O O Si O O Si Si O O O Si O O Si Si Si Si O O O Si Si O O O O O O O O O Si O Si O O O O O O Si Si Si O Si O Si O Si O O Si O Si Si O O O O O O O Hf Hf O O O Hf O O O Hf O Hf Hf O O O O Hf O Hf O O Hf O Hf O Hf O O Hf O Hf O O O O O O Hf O O O O Hf Hf Hf O O O O O Hf O Hf O O O Hf Hf Hf O O Hf O Hf O O O O O Li O O Mg Mg O O Li Mg O Li Li Mg O", "tags": "01010100010011000111100111110000001010000111001100110011100000001111001121211112211112222111111121111222212212222111221122211112121121122122112111111111111111", "positions_angstrom": [[1.491, 1.993, 9.025], [2.633, 3.659, 10.893], [9.067, 2.102, 5.519], [4.852, 8.897, 11.846], [9.126, 8.83, 7.676], [2.022, 5.956, 12.232], [10.117, 4.784, 8.4], [3.852, 3.66, 6.688], [1.049, 8.034, 7.743], [4.337, -0.105, 12.061], [8.272, 7.332, 5.676], [5.706, 0.946, 8.246], [7.448, 2.182, 9.878], [0.338, 10.132, 9.204], [5.2, 6.271, 7.302], [8.322, 10.027, 5.481], [3.523, 3.583, 8.248], [0.72, 0.951, 10.019], [3.244, 3.663, 12.445], [2.16, 3.919, 13.656], [9.054, 9.378, 11.839], [2.605, 4.09, 5.775], [10.39, 8.672, 8.679], [1.796, 0.53, 11.208], [8.953, 6.881, 12.171], [8.457, 2.166, 11.145], [7.598, 9.981, 11.582], [1.46, 5.407, 13.694], [1.323, 4.971, 6.15], [8.034, 4.657, 5.872], [4.728, 7.453, 6.296], [4.507, 6.543, 8.75], [7.152, 0.854, 8.997], [3.943, 8.838, 6.592], [2.536, 7.614, 10.249], [4.949, 4.838, 6.598], [10.07, 4.728, 9.973], [9.481, 3.463, 7.696], [6.614, 1.457, 5.8], [8.233, 0.871, 7.778], [0.058, 4.29, 5.41], [7.25, 10.075, 10.001], [4.587, 4.435, 12.67], [3.844, 7.857, 9.346], [1.112, 4.947, 7.778], [1.286, 8.006, 6.131], [9.904, 1.572, 10.711], [3.866, 1.644, 10.095], [4.82, 10.1, 6.166], [6.773, 6.34, 7.563], [8.477, 3.4, 12.119], [10.054, 7.777, 9.961], [9.26, 3.594, 6.079], [5.319, 1.043, 6.655], [2.853, 2.816, 9.498], [3.694, 7.987, 12.585], [3.322, 1.004, 11.469], [9.29, 6.03, 7.761], [9.034, 8.709, 6.052], [0.013, 8.662, 5.402], [8.076, 6.075, 6.68], [2.578, 8.879, 5.742], [1.52, 6.485, 5.653], [8.101, 0.973, 6.155], [6.448, 8.962, 12.312], [2.273, 7.468, 11.829], [9.887, 8.015, 11.543], [0.886, 8.246, 12.19], [3.565, 8.89, 8.171], [4.25, 2.17, 6.259], [3.438, 2.003, 12.76], [7.696, 0.991, 12.142], [7.114, 4.595, 21.731], [5.537, 4.584, 16.303], [4.402, 4.832, 21.831], [4.764, 8.182, 18.17], [2.954, -0.072, 18.206], [10.259, 2.774, 17.768], [0.522, 1.144, 19.72], [4.519, 0.93, 21.87], [8.426, -0.519, 21.873], [3.506, 8.566, 19.759], [7.726, 3.393, 18.649], [9.778, 8.013, 18.202], [8.058, 1.254, 16.663], [7.184, 6.523, 21.044], [1.62, 2.788, 20.261], [5.481, 6.545, 22.264], [10.7, 2.713, 21.85], [6.765, 6.204, 14.44], [3.162, 7.91, 16.948], [1.578, 2.965, 16.723], [6.057, 8.157, 16.464], [1.856, 9.641, 16.632], [8.498, 0.534, 19.515], [5.438, 6.304, 18.065], [9.777, 8.303, 21.666], [8.192, 4.432, 16.337], [4.263, 4.58, 17.998], [8.501, 6.626, 17.406], [9.741, 0.807, 17.87], [8.243, 7.281, 22.437], [8.529, 5.405, 19.9], [9.392, 4.332, 21.424], [5.909, 1.179, 20.437], [4.421, 1.055, 17.54], [2.933, 1.339, 20.788], [5.112, 4.62, 20.016], [5.82, -0.488, 18.29], [2.548, 4.245, 21.268], [3.197, 9.722, 22.03], [8.701, 8.236, 19.955], [6.604, 3.101, 20.282], [3.227, 1.892, 16.113], [2.804, 5.829, 18.781], [2.027, 6.442, 14.791], [10.476, 5.992, 21.91], [4.392, 8.159, 21.5], [6.784, 6.222, 16.426], [7.086, 9.892, 16.177], [4.85, 2.88, 22.345], [5.71, 9.74, 21.99], [8.237, 2.52, 21.329], [10.396, 5.156, 13.593], [0.379, 6.376, 18.549], [9.38, 4.68, 18.098], [5.429, 0.576, 15.849], [9.604, 1.024, 21.207], [0.547, 9.576, 18.537], [0.424, -0.425, 21.818], [5.344, 2.714, 18.128], [6.917, 2.924, 16.559], [7.046, 9.84, 20.364], [1.768, 6.282, 16.914], [0.387, 4.77, 16.495], [3.095, 6.573, 21.726], [1.906, -0.557, 20.297], [8.817, 9.46, 17.161], [1.512, 6.05, 20.519], [6.017, 7.994, 20.097], [0.531, 8.052, 16.414], [0.242, 4.286, 19.848], [1.054, 8.019, 20.633], [7.96, 9.121, 14.618], [9.638, 8.894, 15.381], [0.729, 0.852, 16.422], [2.897, 4.599, 16.511], [5.754, 4.514, 14.153], [3.864, 0.92, 14.549], [4.963, 8.487, 10.322], [6.571, 2.84, 14.649], [7.752, 2.321, 13.497], [7.619, 7.594, 13.452], [2.586, 2.957, 18.465], [9.55, 4.819, 15.132], [3.234, 7.972, 14.712], [9.547, 4.985, 11.792], [2.838, 9.808, 14.961]]}, "run_times": ["melt and quench of 2 cells with the learned potential PET-MAD, 64 runs (158 atoms): 2,810 to 4,881 s each on 4 vCPUs (AMD EPYC, Intel Xeon).", "r²SCAN relaxation, 128 runs (158 atoms): 86 to 916 s each on 16 vCPUs (AMD EPYC, Intel Xeon).", "HSE06 single point, 4 runs (158 atoms): 367 to 1,049 s each on 16 vCPUs (AMD EPYC, Intel Xeon)."]}